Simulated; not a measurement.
{"formula": "Ba8Al10O5(BO3)12", "space_group": "P-1", "property": "point defect", "of": {"defect": "K on Ba's site", "site": ["Ba", "2i", 0.2764, 0.448, 0.8558]}, "method": {"name": "DD-RSH-CAM supercell at one k-point, with the atoms held where r²SCAN left them after a search in PBEsol, and corrected for its size", "program": "VASP 6.6.1, with our DFT code for the band gap and the permittivities, and pydefect 0.10.1 for the correction", "known_error": "Four deep acceptors' levels were 0.4 to 1.2 eV deeper than measured."}, "notes": ["Only the nearest neighbours are listed, so longer bonds may be left out.", "In our tests on nine oxides of Zn, Cd or main-group metals, DD-RSH-CAM's gap was always wider than the measured one, by 0.7 eV on average. So this gap may be too wide, and levels may lie nearer one edge or both than is given.", "The remaining notes are on the crystal's structure and ground state.", "The gap in r²SCAN is typically 20 to 30% too narrow, by our tests."], "caution": "Some of these results are doubtful; see the notes after them.", "values": {"host_band_gap_eV": 8.64, "stable_charges": [0, -1], "further_charges_may_be_stable": true, "transition_levels": [{"charges": "0/-1", "above_valence_band_eV": 2.93, "below_conduction_band_eV": 5.71}]}, "structure": {"cell": {"a": 9.255, "b": 9.823, "c": 11.109, "alpha": 76.17, "beta": 73.37, "gamma": 78.04}, "sites": [["Ba", "2i", 0.2764, 0.448, 0.8558], ["Ba", "2i", 0.2891, 0.5565, 0.443], ["Ba", "2i", 0.2897, 0.072, 0.4465], ["Ba", "2i", 0.3041, 0.9251, 0.8476], ["Al", "2i", 0.0481, 0.1605, 0.0073], ["Al", "2i", 0.0797, 0.292, 0.7068], ["Al", "2i", 0.0839, 0.7888, 0.7035], ["Al", "2i", 0.3696, 0.863, 0.2045], ["Al", "2i", 0.3973, 0.3659, 0.1866], ["B", "2i", 0.0605, 0.9243, 0.3369], ["B", "2i", 0.0685, 0.426, 0.3344], ["B", "2i", 0.3195, 0.151, 0.0915], ["B", "2i", 0.3823, 0.6585, 0.0601], ["B", "2i", 0.401, 0.2154, 0.6562], ["B", "2i", 0.4035, 0.7153, 0.645], ["O", "1a", 0, 0, 0], ["O", "2i", 0.0344, 0.562, 0.3595], ["O", "2i", 0.0372, 0.0622, 0.3529], ["O", "2i", 0.053, 0.6355, 0.6663], ["O", "2i", 0.0594, 0.1353, 0.6659], ["O", "2i", 0.0593, 0.2857, 0.8665], ["O", "2i", 0.0746, 0.7686, 0.8643], ["O", "2i", 0.2041, 0.8472, 0.3304], ["O", "2i", 0.214, 0.3568, 0.3209], ["O", "2i", 0.2408, 0.1173, 0.0185], ["O", "2i", 0.2741, 0.3138, 0.6346], ["O", "2i", 0.2756, 0.8153, 0.6274], ["O", "2i", 0.3243, 0.2898, 0.0887], ["O", "2i", 0.3624, 0.7981, 0.0747], ["O", "2i", 0.3814, 0.554, 0.1672], ["O", "2i", 0.3953, 0.0429, 0.1674], ["O", "2i", 0.4039, 0.6351, 0.939], ["O", "2i", 0.4217, 0.5838, 0.6215], ["O", "2i", 0.4371, 0.0916, 0.6162], ["O", "2i", 0.4831, 0.2482, 0.7308], ["O", "2i", 0.4957, 0.2475, 0.3013]], "relaxed_in": "r²SCAN", "starting_structure": "a calculated one from the Materials Project"}, "ground_state": {"method": "r²SCAN", "program": "our DFT code", "energy_above_hull_meV_per_atom": 0, "magnetic_order": "none"}, "notes_on_the_results": {"notes": ["Charges from +1 to −1 were calculated, in a supercell of 71 atoms whose images lie 9.3 Å apart. There, at one mean-value k-point, away from Γ, VASP relaxed ten defect structures with PBEsol, and then, with r²SCAN, the best at each charge that the defect held. A relaxation stops, often at its first step in the second functional, once it is predicted to gain under 4 meV more in the first or 8 meV in the second, and that gain is counted. One that runs out of steps may have up to 50 meV left. The size correction (after Kumagai and Oba) uses a static permittivity of 7.8 to 8.7 by axis. Of three sites it is on the one that is lowest at a charge of −1, by 0.14 and 0.33 eV in PBEsol. Its other charges were started only there, and on another site its levels may differ. Of the four sites that Ba has, only three were calculated.", "VASP then ran DD-RSH-CAM on three of the defect's structures and on the perfect cell, with the atoms held. Those are the states that were stable in r²SCAN or might become so, and the hybrid hasn't tested any other charge. The valence-band top is the perfect cell's highest level, moved by r²SCAN's step from its k-point to the true top, and the gap of 8.6 eV is DD-RSH-CAM's by our DFT code. DD-RSH-CAM's share of exact exchange falls from 100% at short range to 36% at long range, which is the inverse of the crystal's electronic permittivity, and is half way between at 0.3 Å.", "As the Fermi level rises through the gap, the defect's charge goes from 0 to −1. (0/−1) lies 2.93 eV above the valence-band top and 5.71 eV below the conduction-band bottom. No positive state was found to be stable in the gap (but no starting structure put a second hole into the first one's distortion).", "Counting from the valence-band top, the study from r²SCAN's energies, in HSE06's gap of 6.2 eV, has (0/−1) at 1.86 eV. That puts (0/−1) 4.39 eV below HSE06's conduction-band bottom. That study's energy at a charge of 0 isn't plain r²SCAN's, whose self-interaction tends to spread a carrier. The trapped hole's energy is taken from its orbital, as calculated in the same structure without that carrier.", "At a charge of −1, it has 9 O at 2.81 to 3.42 Å and 3 B at 3.27 to 3.42 Å, where Ba had 9 O at 2.73 to 3.34 Å and 3 B at 3.24 to 3.44 Å. At a charge of 0, with one unpaired electron and 85% of the atoms' spin on one O, it has 8 O at 2.73 to 3.31 Å and 2 B at 3.28 to 3.31 Å, where Ba had 9 O at 2.73 to 3.34 Å and 2 B at 3.24 to 3.37 Å (of which 1 O is now 3.53 Å away).", "At a charge of 0, DD-RSH-CAM leaves a force of 1.3 eV/Å, net of any in the perfect cell, on an atom, so that state might gain up to some tenths of an eV by relaxing. With self-interaction taken out, the study in r²SCAN traps a hole 1.86 eV from the valence-band top, at a charge of 0. Methods can differ by half an eV or more on such a carrier, even on one structure."]}, "run_times": {"this_property": ["Our DFT code, r²SCAN DFPT permittivity and Born charges with their ground state (71 atoms, 12 k-points, further k-points of its own for the field's response): 94 s on 16 vCPUs (Intel Xeon).", "Our DFT code, RPA@r²SCAN dielectric matrix at one q-point with its ground state (71 atoms, 1 k-point, 3,876 empty bands, 100 eV screening cutoff): 5.8 min on 16 vCPUs (Intel Xeon).", "Our DFT code, DD-RSH-CAM single point (71 atoms, 6 k-points): 5.0 min on 32 vCPUs (AMD EPYC).", "Our DFT code, DD-RSH-CAM's screened stand-in single point with band energies (71 atoms, 6 k-points, bands at 3 k-points): 11 min on 32 vCPUs (Intel Xeon).", "Our DFT code, r²SCAN single point (71 atoms, 12 k-points): 17 s on 16 vCPUs (AMD EPYC).", "Our DFT code, HSE06 single point with band energies (71 atoms, 6 k-points, bands at 3 k-points): 6.1 min on 32 vCPUs (AMD EPYC).", "Our DFT code, r²SCAN single point with band energies (71 atoms, 36 k-points, bands at 4 k-points): 32 s on 16 vCPUs (AMD EPYC).", "Our DFT code, r²SCAN DFPT Γ-point phonons, permittivity and Born charges with their ground state (71 atoms, 12 k-points, further k-points of its own for the field's response): 5.9 min on 16 vCPUs (AMD EPYC).", "pydefect, finite-size charge corrections, 22 runs: 2 to 4 s each on 4 vCPUs (AMD EPYC), summing to 53 s.", "Its runs, timed or not, include those on the perfect crystal, and the semilocal search for the defect's structures."]}}